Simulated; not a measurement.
{"formula": "Mn3GaC2", "space_group": "P6_3/mmc", "property": "electric field gradients and quadrupole couplings", "method": {"name": "r²SCAN", "program": "dft", "known_error": "In our tests on 74 crystals, none a known magnet or with a U, 83 quadrupole couplings lay typically 10% from the measured ones, but small ones can be far off, and in four salts with nearly degenerate d orbitals Fe's Mössbauer splittings were mostly 1.6 to 3 times too large."}, "notes": ["The gradients are for atoms at rest. Vzz is the tensor's principal value of largest size. A coupling is the size of eQVzz/h, for the isotope's tabulated quadrupole moment Q (Stone, IAEA, INDC(NDS)-0833, 2021). A site's number counts its element's sites in the structure's order.", "The gradients are those of the magnetic state, whose order, uneven filling of the orbitals or slight distortion can give a site a gradient or an asymmetry that the structure's symmetry forbids. Where it makes a site's atoms differ, the largest is given. An NQR line leaves out the hyperfine field of that order, which would split it.", "The remaining notes are on the crystal's structure and ground state.", "r²SCAN can give a metal moments that are too large, or that the real one lacks, and can choose the wrong order."], "caution": "Some of these results are doubtful; see the notes after them.", "values": {"sites": {"Mn1": {"Vzz_1e21_V_per_m2": 1.29, "asymmetry": 0.0, "isotope": "55Mn", "quadrupole_coupling_size_MHz": 10.3, "highest_NQR_line_MHz": 3.09}, "Mn2": {"Vzz_1e21_V_per_m2": -0.22, "asymmetry": 0.0, "isotope": "55Mn", "quadrupole_coupling_size_MHz": 1.79, "highest_NQR_line_MHz": 0.537}, "Ga": {"Vzz_1e21_V_per_m2": -9.98, "asymmetry": 0.0, "Vzz_axis": "along c", "isotope": "69Ga", "quadrupole_coupling_size_MHz": 41.3, "highest_NQR_line_MHz": 20.6}, "C": {"Vzz_1e21_V_per_m2": 0.62, "asymmetry": 0.0}}}, "structure": {"cell": {"a": 2.925, "c": 16.991}, "sites": [["Mn", "2a", 0, 0, 0], ["Mn", "4f", "1/3", "2/3", 0.1279], ["Ga", "2b", 0, 0, 0.25], ["C", "4f", "1/3", "2/3", 0.5726]], "relaxed_in": "r²SCAN", "starting_structure": "a calculated one from the Open Quantum Materials Database"}, "ground_state": {"method": "r²SCAN", "program": "dft", "energy_above_hull_meV_per_atom": 47, "magnetic_order": "antiferromagnetic"}, "notes_on_the_results": {"notes": ["By Löwdin's projections, Ga's p orbital along the axis of Vzz holds 0.99 electrons, and the two across it 0.69 each on average. These counts move charge from anions to cations, so they compare only between sites with like neighbours, and to about 0.03 electron. In our tests such counts followed large changes of a gradient, but not always those of about 10%.", "At Mn1, Mn2 and C, a coarser mesh of k-points may change the gradient by up to a quarter, or by 0.04 × 10²¹ V/m² where it is small.", "The remaining notes are on the crystal's structure and ground state.", "Against the structure on which the magnetic orders were first compared, the lowest one's relaxation shifts atoms by up to 0.04 Å."]}, "run_times": {"this_property": ["r²SCAN single point with electric field gradients, 2 runs (12 atoms, spin-polarised): 22 s (867 k-points) and 47 s (1,936 k-points) on 16 vCPUs (AMD EPYC).", "r²SCAN single point (12 atoms, 867 k-points, spin-polarised): 16 s on 16 vCPUs (AMD EPYC).", "Together these used 23 vCPU-minutes."]}}